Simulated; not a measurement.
{"material": "amorphous Hf₅₇La₄₃ oxynitride with 28% N", "nominal_atomic_percent": {"Hf": 22.22, "La": 16.76, "N": 17.09, "O": 43.94}, "how_its_cells_were_made": "The learned potential PET-MAD-S 1.6 cooled 6 melts of about 100 atoms (starting temperature 4300 to 4500 K) at 95 to 99 K/ps, with its pressure corrected to DFT's, to 45% of their starting temperature, and then to 300 K in a few ps. VASP, in r²SCAN+rVV10 without spin, then relaxed each glass's atoms and volume at 0 K. Springs kept the hot anions from pairing. So fast a quench leaves more disorder than a real glass has, and the composition may really crystallise or unmix.", "cell": "Number 6 of 6. One cell's values scatter about the glass's.", "atoms_in_the_cell": {"Hf": 22, "La": 17, "N": 17, "O": 44}, "structure": {"method": "A learned potential's quench, last relaxed in r²SCAN+rVV10 by our DFT code.", "cubic_cell_side_angstrom": 11.48, "positions_angstrom": {"Hf": [[10.27, 0.51, 2.54], [5.06, 8.21, 2.16], [10.7, 10.57, 8.24], [6.15, 6.27, 6.47], [9.89, 9.3, 11.12], [2.95, 6.42, 0.75], [6.09, 1.1, 10.59], [3.62, 4.36, 3.26], [5.09, 9.62, 10.54], [9.81, 3.64, 3.43], [1.52, 1.86, 3.95], [7.16, 3.84, 8.42], [4.1, 3.77, 10.87], [4.12, 6.56, 9.12], [0.32, 6.61, 2.4], [1.93, 9.18, 11.46], [2.03, 9.9, 2.97], [1.34, 3.49, 1.0], [6.42, 3.73, 4.92], [5.69, 9.77, 4.9], [6.75, 6.78, 10.76], [5.4, 0.3, 7.28]], "La": [[0.99, 4.51, 9.5], [7.47, 10.53, 1.78], [8.04, 0.74, 5.18], [7.64, 9.21, 8.22], [7.07, 3.48, 1.5], [4.38, 0.84, 2.26], [3.13, 7.29, 4.96], [0.98, 7.87, 8.38], [3.53, 3.51, 7.02], [9.65, 6.04, 6.53], [2.25, 11.02, 6.15], [10.58, 9.43, 4.99], [8.42, 6.87, 2.83], [10.79, 2.35, 7.04], [9.76, 1.41, 10.56], [9.87, 5.75, 11.17], [2.2, 0.66, 9.57]], "N": [[7.52, 4.64, 6.49], [5.7, 7.95, 9.3], [2.25, 2.69, 10.85], [5.88, 11.05, 9.16], [1.59, 8.15, 1.84], [9.19, 10.52, 9.58], [0.94, 5.6, 0.69], [3.27, 4.47, 1.17], [7.01, 10.63, 6.32], [5.54, 11.13, 0.47], [4.01, 9.39, 3.38], [0.21, 9.22, 10.32], [9.8, 11.04, 0.87], [4.88, 5.79, 10.97], [4.37, 10.47, 6.23], [4.93, 5.03, 5.13], [8.76, 1.97, 2.94]], "O": [[10.18, 5.14, 2.19], [1.27, 3.39, 7.64], [9.14, 10.73, 3.67], [2.69, 3.3, 4.79], [5.3, 7.84, 5.51], [5.16, 2.39, 0.44], [5.6, 2.78, 9.34], [11.47, 2.46, 2.64], [1.22, 10.16, 7.96], [4.28, 6.47, 2.62], [2.63, 2.54, 2.39], [1.84, 5.66, 3.48], [7.88, 4.57, 3.61], [2.39, 7.15, 10.26], [7.84, 7.39, 6.58], [6.02, 2.12, 6.19], [2.92, 6.9, 7.38], [10.41, 8.72, 7.25], [3.25, 4.61, 9.16], [6.79, 8.62, 3.22], [5.41, 5.33, 8.03], [6.5, 8.47, 0.54], [1.45, 9.01, 4.83], [2.16, 10.82, 1.13], [5.38, 3.14, 3.15], [10.96, 3.42, 11.18], [0.35, 11.15, 3.5], [3.52, 1.21, 7.71], [3.91, 8.4, 0.48], [7.71, 5.72, 0.9], [10.05, 11.46, 6.55], [2.77, 0.32, 3.87], [6.25, 11.41, 3.6], [11.43, 0.92, 8.93], [10.07, 7.68, 1.27], [7.71, 1.72, 0.01], [0.87, 1.4, 5.73], [8.72, 2.61, 8.54], [10.38, 7.15, 4.21], [3.18, 10.04, 10.07], [8.65, 7.76, 10.35], [7.75, 5.18, 9.72], [10.27, 3.88, 5.31], [10.87, 5.97, 8.55]]}}, "density": {"method": "The volume that VASP's r²SCAN+rVV10 gave after the learned potential's quench.", "known_error": "It was 4% from the measured density (root mean square) in 45 oxide glasses and dense films.", "g_per_cm3": 7.94}, "thermal_conductivity": {"method": "Calculated by the harmonic theory of Allen and Feldman, in r²SCAN+rVV10 without spin, by our plane-wave PAW DFT code. That relaxed the cell's atoms again at its volume, to 0.003 eV/Å, and found its force constants by perturbation theory, at 500 eV and Γ. They were interpolated to 4×4×4 wavevectors, with the long-ranged forces of the Born charges. A mode's diffusivity sums its couplings to the others by the heat flux, and we gave that sum's delta function a Gaussian's standard deviation of 0.93 meV, which is four spacings of the lower half of the modes. The modes have Bose–Einstein statistics, and the structure is frozen at every temperature. Anharmonicity, the long free paths of sound waves, any electrons' heat and a film's interfaces are left out.", "known_error": "It usually reads low, and it failed its check on films. For about 55 bulk oxide glasses at room temperature, it gave a median 0.8 of the measured value, and 0.65 to 1.1 for eight in ten. About a quarter of those were measured as diffusivities, which we multiplied by our own heat capacities. For 19 oxide and nitride films the median was 0.8 too, but that range was 0.5 to 1.6, and it predicted the changes between one laboratory's films no better than assuming none. In–Zn and In–Ga–Zn oxides read 0.45 to 0.75, and no oxide of Hf or Zr could be checked. Other temperatures are nearly unchecked, and the cold values can be much lower still, as Si₃N₄'s was at 100 K.", "at_300_k_w_per_m_k": 0.727, "along_x_y_and_z_at_300_k_w_per_m_k": [0.723, 0.742, 0.714], "by_temperature_w_per_m_k": {"100 K": 0.409, "150 K": 0.534, "200 K": 0.623, "250 K": 0.684, "300 K": 0.727, "400 K": 0.778, "500 K": 0.806, "600 K": 0.822}}, "dielectric_response": {"method": "Perturbation theory in r²SCAN+rVV10 by our DFT code, on a shifted 2×2×2 mesh, with the ions' part from the harmonic modes at Γ. One soft mode can dominate that part in a cell.", "known_error": "These weren't themselves checked against measurements. In 356 oxide cells both constants were a median 2% above those of a method in VASP, whose static constant erred by about 25% against measured oxides. That one was 1.6 to 1.8 times too high for five of nine films with much La or Zr, and only 0.4 to 0.6 of the four highest measured constants, those of Nb₂O₅, SrTa₂O₆, LaLuO₃ and a bismuth borate.", "electronic_dielectric_constant": 5.01, "static_dielectric_constant": 23.4, "mean_born_charges_e": {"Hf": 4.52, "La": 4.23, "N": -3.19, "O": -2.66}}, "run_times": ["r²SCAN+rVV10 relaxation, perturbation theory with a field and Allen–Feldman sums in our DFT code (100 atoms): 1,214 s on 16 vCPUs (AMD EPYC)."]}